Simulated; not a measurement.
{"formula": "Li5Mn2Fe3O10", "space_group": "P-1", "property": "effective masses", "method": {"name": "r²SCAN+U without spin–orbit coupling or phonons, as the bare bands' conductivity masses, averaged over each edge's carriers at 300 K", "program": "The DFT code and BoltzTraP2 26.3.1"}, "notes": ["A carrier's mass is the harmonic mean over directions.", "The distance to the next band is the least at one k-point, among the states within 0.1 eV of the edge.", "The moments are held in their order, which a real crystal may have lost at 300 K. Another order, even of nearly the same energy, can halve or double a heavy mass.", "These masses can depend strongly on the U, and with the same U two codes differed by a quarter in one of our tests. Real carriers in such a crystal may hop as small polarons, which are left out.", "The remaining notes are on the crystal's structure and ground state.", "In our tests on oxides, the gap in r²SCAN with a U missed measured ones by 0.5 eV on average, and was about as often too wide as too narrow.", "r²SCAN+U can choose the wrong magnetic order, or give one to a crystal that really has none."], "caution": "Some of these results are doubtful; see the notes after them.", "values": {"electron_mass_mₑ": 13, "electron_masses_by_direction_mₑ": {"along [1−10]": 5.8, "at 11° from [110]": 31, "at 10° from the normal to the ab plane": 48}, "electron_density_of_states_mass_mₑ": 13, "effective_density_of_conduction_states_at_300_K_per_cm3": 1.2e+21, "distance_to_the_next_conduction_band_of_its_spin_eV": 0.0, "hole_mass_mₑ": 2.2, "hole_masses_by_direction_mₑ": {"at 24° from the normal to the ac plane": 0.84, "at 17° from the normal to the bc plane": 8.1, "at 18° from [101]": 30}, "hole_density_of_states_mass_mₑ": 6.2, "effective_density_of_valence_states_at_300_K_per_cm3": 3.9e+20, "distance_to_the_next_valence_band_of_its_spin_eV": 0.16}, "structure": {"cell": {"a": 5.042, "b": 5.233, "c": 7.746, "alpha": 105.82, "beta": 102.81, "gamma": 102.14}, "sites": [["Li", "1a", 0, 0, 0], ["Li", "2i", 0.1233, 0.2239, 0.7381], ["Li", "2i", 0.291, 0.5748, 0.0821], ["Mn", "2i", 0.4059, 0.8044, 0.8139], ["Fe", "1f", 0.5, 0, 0.5], ["Fe", "2i", 0.1908, 0.3899, 0.3879], ["O", "2i", 0.0603, 0.5971, 0.8371], ["O", "2i", 0.1707, 0.7806, 0.5624], ["O", "2i", 0.262, 0.0311, 0.2633], ["O", "2i", 0.3654, 0.1997, 0.9642], ["O", "2i", 0.4543, 0.3739, 0.6324]], "relaxed_in": "r²SCAN+U (U = 1.7 eV on Mn and 2.5 eV on Fe)", "starting_structure": "a calculated one from the Materials Project"}, "ground_state": {"method": "r²SCAN+U", "program": "dft", "energy_above_hull_meV_per_atom": 40, "magnetic_order": "antiferromagnetic"}, "notes_on_the_results": {"notes": ["The magnetic cell is twice as large as the crystal's primitive cell. That folds the bands, so the next band can be the same one, brought from another wavevector."], "on_the_method": {"known_error": "We have no test on magnets or on bands as narrow as its electrons', whose masses depend strongly on the functional and the U, and whose real carriers often hop as small polarons."}}, "run_times": {"this_property": ["r²SCAN+U single point with band energies, 5 runs (40 atoms, 144 k-points, spin-polarised): from 82 s (bands at 76 k-points) to 5.8 min (bands at 320 k-points) on 16 vCPUs, summing to 19 min.", "BoltzTraP2, band interpolation and Boltzmann transport (40 atoms, 20 bands, 608 irreducible k-points): 10 s on 4 vCPUs (Intel Xeon).", "Together these used 5.0 vCPU-hours."]}}